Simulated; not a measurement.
{"formula": "CrNi6Pt2", "space_group": "C2/m", "property": "plasma frequency and Fermi velocity", "method": {"name": "r²SCAN", "program": "The DFT code and BoltzTraP2 26.3.1", "known_error": "In our tests on 28 metals, its plasma frequencies missed the measured ones by 13% in the median and were mostly too high, most of all in the magnets Fe and FeSn, at 1.7 and 2.6 times the measured."}, "notes": ["BoltzTraP2 interpolated the bands from 4302 irreducible k-points. The sums over the Fermi surface are at 300 K, without spin–orbit coupling. The plasma frequency is Drude's, unscreened. All electrons are taken to have one mean free path λ, which isn't calculated. Correlations that make electrons heavier are left out.", "These are the figures of the magnetic order that is given, and can change much with that order.", "The remaining notes are on the crystal's structure and ground state.", "r²SCAN puts the magnetic metals Cr, Fe and Co too low in energy beside many of their compounds, so one that has been made can seem unstable, most of all where that element is among its competing phases.", "r²SCAN can give a metal moments that are too large, or that the real one lacks, and can choose the wrong order."], "values": {"plasma_frequency_eV": 3.7, "rms_fermi_velocity_1e5_m_per_s": 2.65, "resistivity_times_mean_free_path_1e-16_ohm_m2": 11.0, "lowest_plasma_frequency_eV": 2.92, "highest_plasma_frequency_eV": 4.11, "resistivity_times_mean_free_path_along_best_axis_1e-16_ohm_m2": 8.76, "resistivity_times_mean_free_path_along_worst_axis_1e-16_ohm_m2": 15.9, "spin_polarisation_of_current_percent": 9}, "structure": {"cell": {"a": 10.931, "b": 3.593, "c": 5.804, "beta": 108.52}, "sites": [["Cr", "2a", 0, 0, 0], ["Ni", "4i", 0.1192, 0, 0.6806], ["Ni", "4i", 0.226, 0, 0.3284], ["Ni", "4i", 0.3285, 0, 1.0003], ["Pt", "4i", 0.442, 0, 0.6679]], "relaxed_in": "r²SCAN", "starting_structure": "a calculated one from the Alexandria database"}, "ground_state": {"method": "r²SCAN", "program": "dft", "energy_above_hull_meV_per_atom": 66, "magnetic_order": "ferromagnetic"}, "notes_on_the_results": {"notes": ["The plasma frequency is 4.11 eV along b, 3.95 at 3° from a and 2.92 at 3° from the normal to the ab plane, with a root mean square of 3.70.", "The resistivity times λ is 8.76 × 10⁻¹⁶ Ω m² along b, 10.3 at 8° from a and 15.9 at 8° from the normal to the ab plane, with a harmonic mean of 11.0.", "The mean plasma frequency is 2.73 eV for the majority spin and 2.49 eV for the minority spin, which add in squares. In these sums the two spins have 0.33 and 0.57 states per eV and atom, with root-mean-square velocities of 3.24 and 2.23 × 10⁵ m/s. With one relaxation time, the current's spin polarisation is 9%, in favour of the majority spin."]}, "run_times": {"this_property": ["r²SCAN single point with band energies, 20 runs (9 atoms, 972 k-points, spin-polarised): from 25 s (bands at 378 k-points) to 51 s (bands at 430 k-points) on 16 vCPUs (AMD EPYC), summing to 13 min.", "BoltzTraP2, band interpolation and Boltzmann transport, 3 runs (9 atoms): from 13 s (16 bands, 218 irreducible k-points) to 27 s (17 bands, 1,513 irreducible k-points) on 4 vCPUs (Intel Xeon), summing to 55 s.", "BoltzTraP2, band interpolation and Boltzmann transport (9 atoms, 16 bands, 4,302 irreducible k-points): 88 s on 32 vCPUs (AMD EPYC).", "Together these used 4.4 vCPU-hours."]}}